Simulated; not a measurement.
{"formula": "V3Fe4Al", "space_group": "Pmmm", "property": "magnetic ground state among collinear orders", "method": {"name": "r²SCAN", "program": "dft", "known_error": "On metals of V to Ni other than oxides and halides in our tests, it told rightly whether a magnet has a net moment or is an antiferromagnet in 82 of 96, made strong magnets' net moments 14% too large on average, and gave moments to 13 of 22 that have no magnetic order. Its competing phases and elements may have used any of our builds. Put on one zero, their energies agreed within 0.13 meV per atom in nine of ten, but about one magnetic run in fifty ended in another state."}, "notes": ["The moments are spins alone, and a site's is that within a sphere whose radius is about 0.4 of its atom's shortest bond.", "A label such as V1 counts that element's sites, in the structure's order.", "Moments that are too large can reverse the polarisation's sign, as they do in iron.", "r²SCAN puts the magnetic metals Cr, Fe and Co too low in energy beside many of their compounds, so one that has been made can seem unstable, most of all where that element is among its competing phases.", "In our tests r²SCAN made most magnetic metals' net moments too large, a few by over half. A weak moment can be several times too large, and even a large one may not be real."], "caution": "Some of these results are doubtful; see the notes after them.", "structure": {"cell": {"a": 2.934, "b": 4.148, "c": 8.233}, "sites": [["V", "1a", 0, 0, 0], ["V", "2r", 0, 0.5, 0.2548], ["Fe", "1f", 0.5, 0.5, 0], ["Fe", "1h", 0.5, 0.5, 0.5], ["Fe", "2s", 0.5, 0, 0.2426], ["Al", "1c", 0, 0, 0.5]], "relaxed_in": "r²SCAN", "starting_structure": "a calculated one from the Alexandria database"}, "values": {"magnetic_order": "ferrimagnetic", "kind_of_order_is_decided_in_this_method": false, "net_moment_μB_per_formula_unit": 3.76, "magnetisation_T": 0.44, "site_moments_μB": {"V1": -1.21, "V2": -1.39, "Fe1": 2.42, "Fe2": 2.18, "Fe3": 2.21, "Al": -0.06}, "spin_polarisation_at_fermi_level_percent": -19, "list_of_orders": [{"order": "the ground state's order (spins opposed in all of the Fe3–V1 pairs at 2.48 Å, all of the Fe2–V2 pairs at 2.50 Å and all of the Fe1–V1 pairs at 2.54 Å)", "energy_meV_per_magnetic_atom": 0}, {"order": "spins opposed in all of the Fe3–V1 pairs at 2.48 Å, none of the Fe2–V2 pairs at 2.50 Å and all of the Fe1–V1 pairs at 2.54 Å (0.8 to 1.2 μB on V)", "energy_meV_per_magnetic_atom": 18.7}, {"order": "spins opposed in all of the Fe3–V1 pairs at 2.48 Å, all of the Fe2–V2 pairs at 2.50 Å and none of the Fe1–V1 pairs at 2.54 Å (0.5 to 1.0 μB on V)", "energy_meV_per_magnetic_atom": 51}]}, "ground_state": {"method": "r²SCAN", "program": "dft", "energy_above_hull_meV_per_atom": 93}, "notes_on_the_results": {"notes": ["By their coarse meshes of k-points, the list's energies can be several meV off.", "The polarisation is averaged over about 0.1 eV, and is negative since it favours the minority spin.", "The magnetic order is undecided, since the lowest states are too close to rank with confidence. One of them has a net moment of 2.2 μB per formula unit, and the values are for another. Spins are opposed in all of the Fe3–V1 pairs at 2.48 Å and in all of the Fe2–V2 pairs at 2.50 Å.", "This is the lowest state found from 65 collinear starts. The list's distances and energies, per V or Fe atom, are from rougher runs with fewer k-points, on one structure close to the final one. With the two compared states relaxed and with the full k-points, this state lies 1.7 meV per V or Fe atom below the state that parallel spins led to. Some spins of a parallel start turned over by themselves, so there is no relaxed parallel state to compare with. The list leaves out further states, from +68 up."]}}